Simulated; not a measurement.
{"reaction": "Al(NEt2)3 + H2O → Al(NEt2)2(OH) + HNEt2", "what": "Exchange of NEt2 in tris(diethylamido)aluminium with H2O, in the gas", "ligands": {"NEt2": "diethylamido", "OH": "hydroxo"}, "about": "Each species is calculated as one uncharged molecule in vacuum, in its lowest form found, whatever its form in a real solid, liquid or vapour. Molecules are chosen to fill series, and some have never been made.", "series": ["Exchange of NEt2 in M(NEt2)3 with H2O, in the gas", "Exchange of X in AlX3 with H2O, in the gas", "Exchange of NEt2 in Al(NEt2)3 with a co-reactant, in the gas"], "method": {"program": "The DFT code, in Gaussian basis sets, with all electrons and scalar relativity (X2C).", "structures": "Shapes, conformers and spins were searched with the learned potential OrbMol-v2. The lowest few of each spin were then relaxed in PBE0-D3(BJ), which also gave the harmonic vibrations. That used x2c-TZVPPall on C and H, and the energies' basis on other atoms.", "energies": "Single points on those structures, each with a search for lower electronic states, in x2c-TZVPPall (quadruple zeta from K on) with added diffuse functions, and with no counterpoise correction. Open shells are unrestricted, and so is a singlet where that lowers it. Each species has the spin that is lowest in ωB97M-V, which is the main method. ωB97M(2) is a double hybrid.", "CCSD(T)": "On restricted Hartree–Fock orbitals, in x2c-TZVPPall, plus MP2's change on going to x2c-QZVPPall with added diffuse functions. Hf to Hg instead have cc-pwCVTZ-PP and cc-pwCVQZ-PP, with core potentials. The valence is correlated, with any shells just under it, and the rest is frozen. It isn't extrapolated to a complete basis.", "thermal_terms": "An ideal gas at 1 bar, of rigid rotors with PBE0-D3(BJ)'s unscaled harmonic vibrations. The entropy of modes under about 100 cm⁻¹ is damped by Grimme's formula. Only one conformer counts, so entropies and free energies of floppy molecules are rough. All the methods share these terms, and the spin–orbit shift.", "charges_and_bond_orders": "Intrinsic charges and spin populations come from the DFT code's own form of intrinsic atomic orbitals, and bond orders are Wiberg–Mayer indices in similar orbitals.", "spin_orbit_coupling": "Only degenerate radicals' first-order lowering is counted, from their PBE0 orbitals, or for a free atom from the DFT code's built-in PBE atom."}, "check_against_measurements": "This reaction counts as unchecked, as the check had too few cases like it. On 30 measured exchange enthalpies (nearly all the mean, per ligand, of replacing all of a centre's halides, methyls or hydrides with HF or water), ωB97M-V is off by a mean of 5 kJ/mol (11%), and passes the marks that were set beforehand.", "check_of_the_search": "Of 139 random reactions that were searched again, with 2.5 times the effort and other random starts, 0 of 263 species and 2 of 32 saddles came out over 4 kJ/mol lower. The largest fall in a barrier was 41 kJ/mol (13%). The reaction enthalpies moved by a mean of 0.1 kJ/mol (0.04%). That leaves out 1 whose repeat hadn't ended.", "products_less_reactants": {"enthalpy_at_298_K_kJ_per_mol": {"ωB97M-V": -50.2, "PBE0-D3(BJ)": -48.7, "r²SCAN-D4": -54.4, "ωB97M(2)": -53.4, "CCSD(T)": -54.3}, "agreement": "The 5 values agree on its sign. They span 6 kJ/mol, or 11% of ωB97M-V's.", "its_parts_kJ_per_mol": {"ωB97M-V electronic energy": -53.0, "spin–orbit shift": 0.0, "PBE0-D3(BJ) zero-point energy": 6.5, "heating to 298 K": -3.7}, "PBE0-D3(BJ)_entropy_at_298_K_J_per_mol_K": 46, "ωB97M-V_Gibbs_energy_at_1_bar_kJ_per_mol": {"298 K": -64, "500 K": -75, "700 K": -86}, "D3(BJ)_dispersion's_part_of_PBE0's_value_kJ_per_mol": 23.7}, "barrier": {"path": "One step, in the reactant's spin, in which one molecule of the co-reactant binds to the centre, and passes a hydrogen to the leaving ligand's donor atom. No other mechanism was searched, and one may be faster. Any complex of the two reactants isn't calculated here. Where a Lewis acid meets a base such as NH3 or H2O, the barrier from their complex can be higher by 100 kJ/mol or more.", "search": "It's the lowest found in 48 tries with the learned potential OrbMol-v2, refined in PBE0-D3(BJ). Only the potential's own saddle, which lies close by, was followed downhill to both sides.", "check_against_measurements": "This kind of step is unchecked, as the check had no such case. A check on 9 measured activation energies (of β-hydride elimination from alkyls of B, Al and Ga, and of the decay of SiH4, Si2H6 and GeH4) missed its marks, as only 5 gave a saddle in PBE0. With ωB97M-V added for such saddles, 9 of the same cases give one, and ωB97M-V is off by a mean of 10 kJ/mol (6.3%), and most on Si2H6, whose saddle lies under its products. Its changes between like molecules are 83% off, and too few are clear for a verdict.", "notes": ["The saddle lies below the separate reactants, which first bind to each other.", "In enthalpy the saddle lies below the separate products, so parting those takes more than this barrier."], "from_the_separate_reactants_to_the_saddle_without_tunnelling": {"enthalpy_at_298_K_kJ_per_mol": {"ωB97M-V": -58.2, "PBE0-D3(BJ)": -63.6, "r²SCAN-D4": -68.1, "ωB97M(2)": -54.8, "CCSD(T)": -56.0}, "agreement": "The 5 values agree on its sign. They span 13 kJ/mol, or 23% of ωB97M-V's.", "its_parts_kJ_per_mol": {"ωB97M-V electronic energy": -55.2, "spin–orbit shift": 0.0, "PBE0-D3(BJ) zero-point energy": 3.3, "heating to 298 K": -6.2}, "PBE0-D3(BJ)_entropy_at_298_K_J_per_mol_K": -168, "ωB97M-V_Gibbs_energy_at_1_bar_kJ_per_mol": {"298 K": -8, "500 K": 26, "700 K": 60}, "D3(BJ)_dispersion's_part_of_PBE0's_value_kJ_per_mol": -15.4}, "saddle_in_PBE0-D3(BJ)": {"imaginary_wavenumber_cm⁻¹": 402, "breaking": [{"bond": "O–H", "length_Å": 1.079, "order": 0.55}, {"bond": "Al–N", "length_Å": 1.906, "order": 0.59}], "forming": [{"bond": "N–H", "length_Å": 1.555, "order": 0.26}, {"bond": "Al–O", "length_Å": 1.947, "order": 0.37}], "moving_hydrogen's_intrinsic_charge_e": 0.36, "centre's_intrinsic_charge_e": 1.16, "atoms_Å": "Al 0.000 0.000 0.000; C -3.071 1.733 -1.462; C -2.776 0.520 -0.586; N -1.643 0.684 0.292; C -1.906 1.499 1.460; C -2.704 0.795 2.550; H -3.284 2.617 -0.858; H -3.935 1.556 -2.108; H -2.213 1.978 -2.096; H -3.684 0.269 -0.018; H -2.610 -0.347 -1.237; H -0.947 1.815 1.881; H -2.427 2.426 1.180; H -2.894 1.467 3.391; H -2.158 -0.073 2.924; H -3.671 0.446 2.182; C 1.207 2.812 -0.438; C 1.742 2.138 0.810; N 1.378 0.743 0.882; C 2.059 0.027 1.935; C 1.612 0.384 3.348; H 1.504 3.862 -0.469; H 1.587 2.322 -1.337; H 0.114 2.776 -0.465; H 1.391 2.703 1.688; H 2.840 2.226 0.822; H 1.907 -1.047 1.789; H 3.146 0.192 1.855; H 0.547 0.177 3.478; H 1.776 1.440 3.568; H 2.165 -0.198 4.089; C 2.437 -2.028 -1.032; C 1.295 -2.677 -0.276; N 0.073 -1.883 -0.288; C -1.071 -2.647 0.193; C -1.025 -2.989 1.674; H 2.674 -1.044 -0.624; H 2.195 -1.903 -2.089; H 3.332 -2.649 -0.962; H 1.076 -3.657 -0.723; H 1.627 -2.888 0.750; H -1.980 -2.071 0.001; H -1.157 -3.575 -0.390; H -1.934 -3.511 1.978; H -0.177 -3.630 1.919; H -0.944 -2.078 2.273; O 0.104 -0.089 -1.943; H -0.027 -1.116 -1.637; H -0.642 0.243 -2.446"}}, "rates": {"method": "Transition-state theory for this one path, with no tunnelling or recrossing, for a free precursor molecule in 100 Pa of the co-reactant. It's capped where the step or its reverse would outrun the collisions of hard spheres 5 Å across. Where the two bind by over about 90 kJ/mol, most of the precursor can be held as their complex, and reacts more slowly than this. It's the forward rate alone, in the high-pressure limit, so a small molecule at a reactor's pressure can be far slower, and a surface far faster. The rates aren't checked against measurements, and an error of 10 kJ/mol changes one 8-fold at 300 °C. The methods share their entropies, whose error can be tenfold too, and isn't in the spread.", "200 °C": "In every method it's at the cap that the reactants' meeting sets, 10^7.0 per s, so the energies don't limit it.", "300 °C": {"log10_of_the_rate_per_s": {"ωB97M-V": 6.5, "PBE0-D3(BJ)": 6.9, "r²SCAN-D4": 6.9, "ωB97M(2)": 6.2, "CCSD(T)": 6.4}, "spread_across_methods_in_powers_of_ten": 0.7, "at the cap that the reactants' meeting sets": ["PBE0-D3(BJ)", "r²SCAN-D4"], "in_ωB97M-V": {"set_by": "the saddle", "ΔH_kJ_per_mol": -58, "log10_of_the_prefactor_of_exp(−ΔH/RT)_per_s": 1.2}}, "400 °C": {"log10_of_the_rate_per_s": {"ωB97M-V": 5.8, "PBE0-D3(BJ)": 6.2, "r²SCAN-D4": 6.6, "ωB97M(2)": 5.6, "CCSD(T)": 5.7}, "spread_across_methods_in_powers_of_ten": 1.0, "in_ωB97M-V": {"set_by": "the saddle", "ΔH_kJ_per_mol": -58, "log10_of_the_prefactor_of_exp(−ΔH/RT)_per_s": 1.4}}}, "species": [{"species": "Al(NEt2)3", "name": "tris(diethylamido)aluminium", "formula": "C12H30AlN3", "spin": "singlet", "starts_relaxed": {"by the learned potential": 48, "by DFT, until clearly higher": 2}, "in_PBE0-D3(BJ)": {"bonds_to_the_centre": [{"ligand": "NEt2", "count": 3, "distances_Å": {"Al–N": 1.786}, "bond_order": 0.85, "relaxed_force_constant_N_per_m": 357, "ligand's_intrinsic_charge_e": -0.37}], "angles_degrees": {"N–Al–N": [115, 119, 126]}, "centre's_charge_e": {"intrinsic": 1.12, "Bader": 2.43}, "dipole_moment_D": 0.24, "highest_filled_level_eV": -5.81, "orbital_gap_eV": 5.57, "zero_point_energy_kJ_per_mol": 1097.0, "entropy_at_298_K_J_per_mol_K": 647, "strongest_harmonic_infrared_bands_[cm⁻¹,km/mol]": [[1204, 264], [1244, 205], [2955, 242], [2965, 246], [3116, 192]], "atoms_Å": "Al 0.000 0.000 0.000; C -2.663 -0.309 -1.726; C -2.823 0.516 -0.466; N -1.564 0.846 0.161; C -1.652 1.972 1.069; C -2.452 1.701 2.336; H -2.055 0.224 -2.462; H -3.637 -0.514 -2.175; H -2.181 -1.266 -1.523; H -3.343 1.452 -0.719; H -3.498 -0.017 0.223; H -0.639 2.272 1.354; H -2.094 2.835 0.547; H -2.464 2.583 2.979; H -2.014 0.872 2.897; H -3.488 1.442 2.109; C 0.936 2.763 -1.319; C 1.746 2.310 -0.121; N 1.510 0.928 0.235; C 2.610 0.325 0.959; C 2.815 0.877 2.363; H 1.154 3.805 -1.560; H 1.175 2.153 -2.195; H -0.136 2.679 -1.131; H 1.548 2.994 0.720; H 2.814 2.431 -0.353; H 2.434 -0.753 1.027; H 3.543 0.451 0.388; H 1.916 0.732 2.968; H 3.037 1.946 2.345; H 3.647 0.373 2.860; C 0.936 -2.660 -2.532; C 1.331 -2.175 -1.144; N 0.218 -1.744 -0.320; C -0.646 -2.828 0.086; C -1.510 -2.486 1.283; H 0.417 -1.870 -3.081; H 0.273 -3.525 -2.483; H 1.819 -2.951 -3.105; H 1.881 -2.978 -0.629; H 2.030 -1.340 -1.249; H -1.298 -3.166 -0.734; H -0.020 -3.696 0.339; H -2.127 -3.340 1.567; H -0.890 -2.214 2.142; H -2.177 -1.648 1.073"}}, {"species": "H2O", "name": "water", "formula": "H2O", "smiles": "O", "spin": "singlet"}, {"species": "Al(NEt2)2(OH)", "name": "bis(diethylamido)(hydroxo)aluminium", "formula": "C8H21AlN2O", "spin": "singlet", "starts_relaxed": {"by the learned potential": 48, "by DFT, until clearly higher": 2}, "in_PBE0-D3(BJ)": {"bonds_to_the_centre": [{"ligand": "NEt2", "count": 2, "distances_Å": {"Al–N": 1.772}, "bond_order": 0.88, "relaxed_force_constant_N_per_m": 383, "ligand's_intrinsic_charge_e": -0.38}, {"ligand": "OH", "count": 1, "distances_Å": {"Al–O": 1.703}, "bond_order": 0.79, "relaxed_force_constant_N_per_m": 382, "ligand's_intrinsic_charge_e": -0.51}], "angles_degrees": {"N–Al–N": [125], "N–Al–O": [115, 120]}, "centre's_charge_e": {"intrinsic": 1.27, "Bader": 2.46}, "dipole_moment_D": 1.42, "highest_filled_level_eV": -5.92, "orbital_gap_eV": 5.5, "zero_point_energy_kJ_per_mol": 767.7, "entropy_at_298_K_J_per_mol_K": 549, "strongest_harmonic_infrared_bands_[cm⁻¹,km/mol]": [[614, 151], [1058, 175], [1403, 147], [3117, 145], [3124, 143]], "atoms_Å": "Al 0.000 0.000 0.000; C -0.129 3.720 0.371; C -0.204 2.747 -0.798; N 0.594 1.552 -0.615; C 2.013 1.736 -0.877; C 2.363 1.748 -2.358; H -0.512 3.252 1.281; H 0.898 4.034 0.565; H -0.720 4.617 0.173; H -1.249 2.468 -0.950; H 0.097 3.263 -1.718; H 2.363 2.667 -0.414; H 2.567 0.932 -0.387; H 2.101 0.793 -2.819; H 1.828 2.536 -2.893; H 3.432 1.916 -2.503; C -3.607 1.134 0.234; C -2.789 0.190 -0.634; N -1.711 -0.473 0.073; C -2.133 -1.611 0.870; C -2.389 -2.875 0.060; H -4.420 1.587 -0.338; H -2.979 1.935 0.630; H -4.051 0.610 1.083; H -3.458 -0.556 -1.084; H -2.374 0.746 -1.479; H -3.036 -1.358 1.440; H -1.368 -1.823 1.623; H -1.479 -3.193 -0.451; H -3.157 -2.715 -0.699; H -2.726 -3.691 0.705; O 1.206 -1.065 0.558; H 1.054 -1.987 0.745"}}, {"species": "HNEt2", "name": "diethylamine", "formula": "C4H11N", "smiles": "CCNCC", "spin": "singlet"}], "run_times": ["search over shapes, conformers and spins, with the learned potential OrbMol-v2, 4 runs (3 to 46 atoms): 13 to 903 s each on 4 vCPUs (AMD EPYC).", "PBE0-D3(BJ) relaxations and vibrations, in the DFT code, 2 runs (33 to 46 atoms): 298 to 680 s each on 16 vCPUs (AMD EPYC).", "single points in four functionals, with PBE0's charges and bond orders, in the DFT code, 3 runs (33 to 49 atoms): 155 to 435 s each on 16 vCPUs (AMD EPYC).", "PBE0-D3(BJ) relaxations and vibrations, in the DFT code, 2 runs (3 to 16 atoms): 7 to 40 s each on 4 vCPUs (AMD EPYC).", "single points in four functionals, with PBE0's charges and bond orders, in the DFT code, 2 runs (3 to 16 atoms): 13 to 66 s each on 4 vCPUs (AMD EPYC).", "CCSD(T) in a triple-zeta basis, and MP2 in a quadruple-zeta one, in the DFT code, 3 runs (33 to 49 atoms): 46 to 235 s each on one H200.", "CCSD(T) in a triple-zeta basis, and MP2 in a quadruple-zeta one, in the DFT code (3 atoms): 3 s on 4 vCPUs (AMD EPYC).", "CCSD(T) in a triple-zeta basis, and MP2 in a quadruple-zeta one, in the DFT code (16 atoms): 30 s on 16 vCPUs (AMD EPYC).", "search for the saddle point, with the learned potential OrbMol-v2 (49 atoms): 2,317 s on 4 vCPUs (AMD EPYC).", "PBE0-D3(BJ) saddle search and vibrations, in the DFT code (49 atoms): 563 s on 16 vCPUs (AMD EPYC)."]}